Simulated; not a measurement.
{"formula": "Sb3Te2Se2", "space_group": "C2/m", "property": "plasma frequency and Fermi velocity", "method": {"name": "r²SCAN+rVV10", "program": "The DFT code and BoltzTraP2 26.3.1", "known_error": "In our tests on 28 metals, its plasma frequencies missed the measured ones by 13% in the median and were mostly too high, most of all in the magnets Fe and FeSn, at 1.7 and 2.6 times the measured."}, "notes": ["BoltzTraP2 interpolated the bands from 1968 irreducible k-points. The sums over the Fermi surface are at 300 K, without spin–orbit coupling. The plasma frequency is Drude's, unscreened. All electrons are taken to have one mean free path λ, which isn't calculated. Correlations that make electrons heavier are left out."], "structure": {"cell": {"a": 13.99, "b": 4.235, "c": 7.245, "beta": 95.04}, "sites": [["Sb", "2a", 0, 0, 0], ["Sb", "4i", 0.26, 0, 0.7555], ["Te", "4i", 0.1181, 0, 0.3861], ["Se", "4i", 0.3739, 0, 0.1003]], "relaxed_in": "r²SCAN+rVV10", "starting_structure": "a calculated one from the Alexandria database"}, "values": {"plasma_frequency_eV": 4.35, "rms_fermi_velocity_1e5_m_per_s": 7.48, "resistivity_times_mean_free_path_1e-16_ohm_m2": 21.8, "lowest_plasma_frequency_eV": 2.85, "highest_plasma_frequency_eV": 5.48, "resistivity_times_mean_free_path_along_best_axis_1e-16_ohm_m2": 14.9, "resistivity_times_mean_free_path_along_worst_axis_1e-16_ohm_m2": 41.7}, "ground_state": {"method": "r²SCAN+rVV10", "program": "dft", "energy_above_hull_meV_per_atom": 80, "magnetic_order": "none"}, "notes_on_the_results": {"notes": ["The plasma frequency is 5.48 eV at 14° from [101], 4.31 along b and 2.85 at 21° from [10−1], with a root mean square of 4.35. On their own k-mesh, these sums have 0.40 states per eV and atom at the Fermi level.", "The resistivity times λ is 14.9 × 10⁻¹⁶ Ω m² at 11° from [101], 21.4 along b and 41.7 at 24° from [10−1], with a harmonic mean of 21.8."]}, "run_times": {"this_property": ["r²SCAN+rVV10 single point with band energies, 7 runs (7 atoms, 225 k-points): from 11 s (bands at 112 k-points) to 45 s (bands at 1,968 k-points) on 16 vCPUs (AMD EPYC), summing to 2.4 min.", "BoltzTraP2, band interpolation and Boltzmann transport, 4 runs (7 atoms, 4 bands): from 7 s (112 irreducible k-points) to 20 s (1,968 irreducible k-points) on 4 vCPUs (Intel Xeon), summing to 43 s.", "Together these used 41 vCPU-minutes."]}}